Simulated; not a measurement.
{"material": "amorphous SiO₂/largely crystalline HfO₂ with an oxide layer of 50% La and 50% Pm", "family": "dipole layers between amorphous silica and largely crystalline hafnia", "design": {"dopant": "La", "codopant": "Pm", "share": 50}, "added_cations_1e14_per_cm2": {"La": 3.63, "Pm": 3.63}, "method": "Learned potentials made this structure. NEP89 quenched the two films, and PET-MAD relaxed them, and then, with every mass set to 25 u, melted the middle of the stack at 5000 K, held it at 3200 K for 4.5 ps, cooled it to 1400 K in 9 ps and then to 100 K, and relaxed it. r²SCAN in our DFT code at 500 eV (PAW, Γ point, dipole correction) then relaxed it for up to 12 steps, towards 0.12 eV/Å. Atoms tagged 0 stayed where the potentials put them, and those tagged 2 moved as one body. The undoped stacks' and crystalline oxides' values were calculated beforehand in our DFT code, with the same PAW files. A threshold shift is the vacuum step of a blank, which is the same stack with a layer of HfO₂, less this stack's. The learned potential is poor for open 4f shells, so it melted La in place of Pm, and only the DFT relaxation tells the two apart. There Pm is trivalent, with its 4f electrons held in the core, so their levels are left out of the gap.", "check_against_measurements": "This method missed its check: for six elements, differences between mean shifts were 0.32 V off, where 0.25 was allowed and predicting no change gives 0.44. That supports a large change's direction, and not its size. The other quantities are unchecked. No measured shift was compared for Pm.", "limits": "There is no silicon channel, gate metal or fixed charge, and the layer was put at the interface by hand. The potentials have no explicit long-range electrostatics. PET-MAD's energies favour large dipoles more than r²SCAN's do, so it probably exaggerates differences between layers. The slab's free faces can set its gap. The melt's height is fixed by an assumed volume for each oxide, which the added thickness mostly repeats.", "note": "This is one small glass. Its step scatters from glass to glass by 0.6 to 1.2 V, depending on the layer, so only the mean of many is a prediction. A state's shares are as our DFT code divides it among the atoms, and another division would give other shares.", "caution": "Some of these results are doubtful; see the notes after them.", "zero_of_the_shifts": "The blank only adds HfO₂ to HfO₂, which should shift nothing, yet its vacuum step lies 0.26 ± 0.05 V from that of the stack with no layer, for an unknown cause. So the zero of these shifts is unsure by about that much, and those from the blank were mostly more negative than the measured ones.", "threshold_shift_of_all_cells_V": {"mean": -0.675, "standard_error": 0.064, "cells": 128, "mean_from_the_stack_with_no_layer": -0.411}, "r2SCAN": {"vacuum_step_hafnia_less_silica_eV": -0.966, "slab_gap_eV": 4.263, "highest_filled_state_shares": {"Si": 0.0, "O": 0.94, "Hf": 0.03, "La": 0.0, "Pm": 0.03}, "lowest_empty_state_shares": {"Si": 0.0, "O": 0.4, "Hf": 0.59, "La": 0.0, "Pm": 0.01}, "threshold_shift_V": -0.639, "largest_force_left_eV_per_angstrom": 0.106, "dopants": {"La": {"effective_coordination_number": 5.02, "oxygen_bond_angstrom": 2.39, "share_of_its_oxygens_on_Si": 0.5, "share_of_its_oxygens_on_Hf": 0.39}, "Pm": {"effective_coordination_number": 5.61, "oxygen_bond_angstrom": 2.378, "share_of_its_oxygens_on_Si": 0.5, "share_of_its_oxygens_on_Hf": 0.33}}, "Si_O_Si_bridges": 42, "oxygens_on_one_Si": 12, "O_O_bonds": 0}, "structure_from_the_learned_potentials": {"cell_angstrom": [10.5, 10.5, 30.0], "elements": "Si Si O O Si O O Si O Si Si Si O O O O Si Si O O O O Si O O O O O Si O Si O O O O O Si O Si O Si O O O O O O O O O Si O Si Si Si Si O Si O O O O O Si Si O O O O O O Si O Hf O Hf O O O O O O O O O Hf O Hf Hf O O O O O O Hf Hf O Hf Hf O O O O O O Hf Hf O Hf Hf Hf O O Hf O Hf O O Hf O Hf O O Hf Hf O Hf O O O O O O Hf O O O O Hf O Hf O O O La O Pm O Pm O Pm O O O La O O O La La Pm O O", "tags": "01100001000110100010110101011010010101101011100000010111000111101101010122212111112121121221121211112112222111212221222222221211222111221122111111111111111111111111", "positions_angstrom": [[4.136, 7.156, 6.603], [7.838, 10.289, 12.782], [7.841, 3.172, 11.546], [8.192, 3.64, 8.921], [0.783, 10.255, 6.255], [3.46, 0.611, 9.287], [5.888, 6.121, 8.822], [4.271, 6.432, 12.045], [10.328, 5.417, 8.2], [1.398, 2.364, 6.749], [1.23, 7.497, 6.174], [8.44, 9.008, 17.538], [8.846, 9.672, 11.599], [1.045, 3.868, 6.325], [2.827, 2.833, 10.512], [9.166, 0.664, 9.12], [3.33, 0.616, 7.68], [4.938, 7.411, 9.218], [5.48, 0.629, 17.05], [4.761, 0.127, 7.141], [3.043, 0.71, 12.051], [5.355, 6.874, 16.919], [5.347, 4.935, 7.8], [1.09, 2.103, 13.306], [4.253, 4.158, 8.709], [8.671, 7.805, 16.538], [7.31, 9.97, 7.356], [1.06, 6.238, 10.297], [9.043, 8.123, 11.121], [4.71, 5.647, 6.484], [8.806, 3.757, 10.376], [0.608, 2.029, 8.13], [0.932, 1.259, 5.62], [1.102, 0.726, 10.344], [3.703, 7.352, 8.162], [4.206, 4.907, 11.372], [5.804, 9.42, 7.424], [5.406, 2.725, 10.85], [7.124, 7.35, 13.034], [8.168, 1.87, 6.975], [10.478, 1.514, 9.523], [9.794, 10.191, 6.851], [8.643, 0.677, 13.884], [6.755, 0.821, 12.097], [3.062, 6.433, 13.063], [0.265, 6.257, 5.731], [1.03, 7.616, 7.804], [5.348, 8.243, 6.356], [2.071, 10.156, 7.273], [5.714, 8.797, 8.928], [7.937, 3.423, 7.348], [10.084, 2.759, 10.487], [8.584, 0.428, 7.598], [2.647, 1.193, 10.574], [4.205, 3.688, 10.299], [0.071, 5.903, 11.587], [6.418, 3.913, 7.171], [10.377, 4.962, 6.638], [2.784, 7.264, 5.746], [4.42, 7.403, 10.744], [10.123, 7.384, 12.117], [9.254, 5.217, 10.838], [5.917, 3.487, 17.045], [0.256, 6.779, 8.969], [2.284, 0.98, 13.512], [7.118, 8.959, 13.442], [2.973, 2.084, 7.05], [9.58, 7.792, 9.594], [0.846, 8.879, 5.404], [5.626, 6.643, 12.979], [8.918, 4.305, 6.393], [6.435, 2.431, 12.101], [3.572, 0.312, 24.532], [10.192, 7.31, 23.068], [6.058, 2.06, 22.768], [8.46, 5.574, 20.38], [6.055, 5.56, 22.776], [4.662, 7.236, 20.831], [7.184, 1.956, 18.795], [7.341, 0.189, 20.532], [7.442, 3.765, 20.573], [9.601, 8.91, 18.766], [0.806, 9.058, 22.776], [0.932, 7.404, 17.054], [0.804, 5.561, 22.782], [0.687, 7.32, 19.152], [9.945, 2.175, 18.965], [2.279, 2.061, 24.16], [5.778, 0.282, 19.083], [8.82, 3.809, 24.537], [8.781, 2.066, 22.573], [9.839, 5.488, 18.818], [9.905, 0.27, 20.815], [3.534, 2.067, 22.576], [4.575, 9.031, 18.965], [10.191, 3.81, 23.065], [3.3, 2.156, 20.52], [2.174, 0.461, 20.588], [0.672, 3.865, 19.398], [8.512, 1.969, 20.406], [6.056, 9.059, 22.773], [7.092, 9.022, 18.469], [9.916, 3.871, 20.949], [3.532, 9.058, 22.58], [3.57, 3.81, 24.535], [8.778, 5.559, 22.58], [2.278, 5.559, 24.165], [3.227, 9.073, 20.467], [3.961, 4.491, 15.505], [8.48, 9.02, 20.53], [2.277, 9.058, 24.164], [0.827, 0.531, 19.051], [8.82, 0.313, 24.527], [8.819, 7.31, 24.538], [7.526, 9.058, 24.161], [9.902, 7.302, 20.858], [10.194, 0.31, 23.06], [6.379, 3.809, 24.586], [3.529, 5.559, 22.578], [7.528, 2.061, 24.157], [3.569, 7.309, 24.533], [4.944, 0.311, 23.062], [6.381, 0.312, 24.586], [1.129, 3.808, 24.592], [3.298, 5.575, 20.504], [7.526, 5.559, 24.163], [8.583, 3.708, 15.473], [5.976, 3.781, 19.094], [1.131, 0.311, 24.586], [1.129, 7.312, 24.596], [6.378, 7.31, 24.589], [1.315, 0.428, 17.109], [4.657, 0.317, 20.894], [2.11, 3.862, 20.832], [4.941, 3.81, 23.061], [8.78, 9.056, 22.578], [4.704, 3.831, 20.902], [1.868, 5.519, 18.854], [0.806, 2.062, 22.773], [4.941, 7.308, 23.062], [4.606, 2.078, 19.004], [5.778, 7.184, 18.877], [7.353, 7.352, 20.466], [1.663, 9.103, 19.104], [7.626, 7.388, 11.466], [9.487, 2.919, 13.478], [8.775, 10.414, 16.829], [2.522, 4.197, 13.7], [7.896, 6.419, 14.097], [9.737, 5.761, 16.081], [1.25, 4.906, 15.618], [6.184, 5.102, 15.315], [6.266, 3.049, 13.566], [0.428, 4.888, 12.755], [7.085, 5.526, 18.788], [7.391, 1.745, 16.291], [2.136, 7.269, 20.649], [1.737, 10.12, 14.14], [1.991, 2.338, 18.81], [3.679, 2.056, 16.715], [0.368, 9.502, 15.736], [3.03, 6.154, 16.774], [4.492, 5.438, 18.876], [3.31, 1.813, 14.466]]}, "structure_after_r2SCAN": {"cell_angstrom": [10.5, 10.5, 30.0], "elements": "Si Si O O Si O O Si O Si Si Si O O O O Si Si O O O O Si O O O O O Si O Si O O O O O Si O Si O Si O O O O O O O O O Si O Si Si Si Si O Si O O O O O Si Si O O O O O O Si O Hf O Hf O O O O O O O O O Hf O Hf Hf O O O O O O Hf Hf O Hf Hf O O O O O O Hf Hf O Hf Hf Hf O O Hf O Hf O O Hf O Hf O O Hf Hf O Hf O O O O O O Hf O O O O Hf O Hf O O O La O Pm O Pm O Pm O O O La O O O La La Pm O O", "tags": "01100001000110100010110101011010010101101011100000010111000111101101010122212111112121121221121211112112222111212221222222221211222111221122111111111111111111111111", "positions_angstrom": [[4.136, 7.156, 6.603], [7.817, 10.22, 12.626], [7.85, 3.069, 11.476], [8.192, 3.64, 8.921], [0.783, 10.255, 6.255], [3.46, 0.611, 9.287], [5.888, 6.121, 8.822], [4.254, 6.388, 12.043], [10.328, 5.417, 8.2], [1.398, 2.364, 6.749], [1.23, 7.497, 6.174], [8.739, 8.778, 17.086], [8.838, 9.627, 11.466], [1.045, 3.868, 6.325], [2.805, 2.834, 10.496], [9.166, 0.664, 9.12], [3.33, 0.616, 7.68], [4.938, 7.411, 9.218], [5.749, 0.39, 16.626], [4.761, 0.127, 7.141], [3.225, 0.601, 11.875], [5.574, 6.644, 16.484], [5.347, 4.935, 7.8], [1.25, 1.976, 13.07], [4.253, 4.158, 8.709], [9.045, 7.589, 16.09], [7.31, 9.97, 7.356], [1.068, 6.23, 10.284], [9.023, 8.07, 11.053], [4.71, 5.647, 6.484], [8.815, 3.733, 10.362], [0.608, 2.029, 8.13], [0.932, 1.259, 5.62], [1.102, 0.703, 10.334], [3.703, 7.352, 8.162], [4.205, 4.851, 11.38], [5.804, 9.42, 7.424], [5.41, 2.685, 10.766], [7.138, 7.273, 12.936], [8.168, 1.87, 6.975], [10.487, 1.498, 9.514], [9.794, 10.191, 6.851], [8.637, 0.675, 13.65], [6.7, 0.707, 11.937], [3.056, 6.35, 13.073], [0.265, 6.257, 5.731], [1.03, 7.616, 7.804], [5.348, 8.243, 6.356], [2.071, 10.156, 7.273], [5.714, 8.797, 8.928], [7.937, 3.423, 7.348], [10.116, 2.758, 10.47], [8.584, 0.428, 7.598], [2.644, 1.191, 10.528], [4.203, 3.661, 10.28], [0.099, 5.886, 11.58], [6.418, 3.913, 7.171], [10.377, 4.962, 6.638], [2.784, 7.264, 5.746], [4.387, 7.358, 10.735], [10.109, 7.366, 12.073], [9.268, 5.168, 10.884], [6.14, 3.262, 16.646], [0.256, 6.779, 8.969], [2.447, 0.865, 13.296], [7.154, 8.89, 13.34], [2.973, 2.084, 7.05], [9.564, 7.76, 9.538], [0.846, 8.879, 5.404], [5.635, 6.586, 12.921], [8.918, 4.305, 6.393], [6.442, 2.323, 11.994], [3.866, 0.067, 24.053], [10.485, 7.065, 22.589], [6.352, 1.815, 22.289], [8.753, 5.341, 19.905], [6.349, 5.314, 22.296], [4.963, 6.978, 20.356], [7.47, 1.728, 18.362], [7.638, -0.063, 20.056], [7.748, 3.537, 20.118], [9.9, 8.661, 18.311], [1.1, 8.813, 22.297], [1.273, 7.134, 16.618], [1.098, 5.316, 22.302], [1.003, 7.097, 18.718], [10.241, 1.944, 18.501], [2.572, 1.816, 23.681], [6.064, 0.034, 18.624], [9.114, 3.564, 24.058], [9.075, 1.82, 22.093], [10.117, 5.255, 18.303], [10.195, 0.025, 20.346], [3.828, 1.822, 22.097], [4.867, 8.786, 18.511], [10.485, 3.565, 22.586], [3.578, 1.92, 20.063], [2.468, 0.225, 20.121], [0.975, 3.63, 18.909], [8.814, 1.728, 19.932], [6.35, 8.814, 22.294], [7.381, 8.755, 17.992], [10.22, 3.656, 20.458], [3.826, 8.813, 22.1], [3.863, 3.564, 24.055], [9.072, 5.314, 22.101], [2.571, 5.314, 23.686], [3.52, 8.845, 20.001], [4.16, 4.308, 15.167], [8.769, 8.777, 20.063], [2.571, 8.813, 23.684], [1.117, 0.304, 18.587], [9.114, 0.068, 24.048], [9.112, 7.065, 24.059], [7.82, 8.813, 23.682], [10.2, 7.043, 20.387], [10.488, 0.065, 22.58], [6.673, 3.564, 24.107], [3.823, 5.314, 22.099], [7.822, 1.816, 23.678], [3.863, 7.064, 24.054], [5.238, 0.066, 22.583], [6.675, 0.067, 24.107], [1.423, 3.563, 24.113], [3.587, 5.333, 20.041], [7.82, 5.314, 23.684], [8.731, 3.659, 15.183], [6.265, 3.546, 18.664], [1.425, 0.066, 24.107], [1.422, 7.067, 24.117], [6.672, 7.065, 24.11], [1.588, 0.188, 16.683], [4.947, 0.061, 20.434], [2.391, 3.622, 20.364], [5.234, 3.564, 22.582], [9.074, 8.811, 22.099], [4.993, 3.606, 20.441], [2.162, 5.297, 18.418], [1.1, 1.817, 22.294], [5.235, 7.063, 22.583], [4.919, 1.834, 18.596], [6.055, 6.947, 18.41], [7.65, 7.112, 20.008], [1.96, 8.867, 18.648], [7.604, 7.338, 11.354], [9.679, 2.842, 13.264], [9.067, 10.194, 16.413], [2.604, 4.045, 13.549], [7.949, 6.273, 13.885], [9.992, 5.497, 15.879], [1.447, 4.497, 15.452], [6.388, 4.863, 14.982], [6.275, 2.912, 13.465], [0.532, 4.884, 12.732], [7.373, 5.295, 18.318], [7.621, 1.513, 15.891], [2.436, 7.039, 20.205], [1.965, 9.958, 13.828], [2.296, 2.112, 18.348], [3.958, 1.94, 16.349], [0.682, 9.137, 15.382], [3.308, 5.905, 16.416], [4.758, 5.18, 18.4], [3.469, 1.754, 14.17]]}, "notes_on_the_results": {"known_limit": "Where our DFT code holds a lanthanide's 4f shell in the core, it uses pslibrary's PAW files with an added f projector. That projector was set by agreement with VASP, so a repeat in VASP isn't wholly independent. "}, "run_times": ["melt and quench of 2 cells with the learned potential PET-MAD, 64 runs (164 atoms): 2,078 to 4,706 s each on 4 vCPUs (AMD EPYC, Intel Xeon).", "r²SCAN relaxation in our DFT code, 128 runs (164 atoms): 149 to 1,070 s each on 16 vCPUs (AMD EPYC, Intel Xeon).", "HSE06 single point in our DFT code, 4 runs (164 atoms): 526 to 915 s each on 16 vCPUs (AMD EPYC, Intel Xeon)."]}